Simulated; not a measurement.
{"formula": "BaAl4O7", "space_group": "Pnma", "property": "infrared spectrum", "method": {"name": "r²SCAN, from the harmonic vibrations at Γ and the Born charges", "program": "dft", "known_error": "In our tests of r²SCAN on 200 measured infrared and Raman lines of 41 crystals, half of the frequencies were within 1.6% and nine in ten within 7%, soft ones worst, but no intensity was compared with a measurement."}, "notes": ["By symmetry, the optical modes are 19Ag + 17B1g + 19B2g + 17B3g, seen in Raman spectra alone; 18B1u + 16B2u + 18B3u, seen in infrared spectra alone; and 17Au, seen in neither.", "The lines are at their harmonic, transverse frequencies. Stability away from Γ wasn't calculated. Only some are described one by one, mostly the strongest. Intensities are areas, averaged over directions and for a mole of the formula as it's written. A relative one has the largest as 100, and is null where symmetry forbids the line. Brackets give the direction of the field that is absorbed. Only the main shares of the kinetic energy are given. A line with no motion named may still stretch bonds.", "The remaining notes are on the crystal's structure and ground state.", "The gap in r²SCAN is typically 20 to 30% too narrow, by our tests."], "caution": "The crystal's structure or ground state is in some doubt; see the notes after the results.", "values": {"infrared_active_lines": 52, "strongest_line_cm-1": 757, "its_intensity_km_per_mol": 970, "total_intensity_km_per_mol": 7353, "highest_polar_longitudinal_frequency_cm-1": 985, "lines": [{"frequency_cm-1": 43, "symmetry": "Ag", "relative_intensity": null, "raman_active": true, "kinetic_energy": "Ba 97%"}, {"frequency_cm-1": 357, "symmetry": "B1u (∥ c)", "relative_intensity": 34, "raman_active": false, "kinetic_energy": "O 59%, Al 40%"}, {"frequency_cm-1": 630, "symmetry": "B2u (∥ b)", "relative_intensity": 37, "raman_active": false, "kinetic_energy": "Al 56%, O 44%", "motion": "stretches Al–O"}, {"frequency_cm-1": 740, "symmetry": "B1u (∥ c)", "relative_intensity": 80, "raman_active": false, "kinetic_energy": "O 70%, Al 30%", "motion": "stretches Al–O"}, {"frequency_cm-1": 742, "symmetry": "B2u (∥ b)", "relative_intensity": 41, "raman_active": false, "kinetic_energy": "O 74%, Al 26%", "motion": "stretches Al–O"}, {"frequency_cm-1": 757, "symmetry": "B3u (∥ a)", "relative_intensity": 100, "raman_active": false, "kinetic_energy": "O 75%, Al 25%", "motion": "stretches Al–O"}, {"frequency_cm-1": 862, "symmetry": "B3u (∥ a)", "relative_intensity": 47, "raman_active": false, "kinetic_energy": "O 80%, Al 20%", "motion": "stretches Al–O"}, {"frequency_cm-1": 887, "symmetry": "B2u (∥ b)", "relative_intensity": 72, "raman_active": false, "kinetic_energy": "O 72%, Al 28%", "motion": "stretches Al–O"}, {"frequency_cm-1": 892, "symmetry": "B1u (∥ c)", "relative_intensity": 43, "raman_active": false, "kinetic_energy": "O 70%, Al 30%", "motion": "stretches Al–O"}, {"frequency_cm-1": 974, "symmetry": "B3u (∥ a)", "relative_intensity": 7, "raman_active": false, "kinetic_energy": "O 62%, Al 38%", "motion": "stretches Al–O"}], "all_absorbing_lines_cm-1": [49, 56, 64, 72, 80, 95, 139, 168, 168, 173, 194, 199, 240, 259, 261, 286, 289, 299, 323, 330, 343, 350, 357, 369, 396, 398, 409, 436, 464, 525, 539, 569, 574, 589, 625, 629, 630, 687, 717, 740, 742, 757, 764, 767, 783, 853, 862, 887, 892, 908, 956, 974], "their_relative_intensities": [0, 11, 12, 2, 1, 9, 0, 0, 1, 0, 1, 0, 5, 2, 0, 14, 2, 0, 0, 12, 6, 0, 34, 30, 11, 1, 0, 6, 0, 3, 1, 18, 0, 1, 22, 8, 37, 14, 24, 80, 41, 100, 7, 15, 7, 29, 47, 72, 43, 18, 1, 7]}, "structure": {"cell": {"a": 10.263, "b": 12.891, "c": 4.898}, "sites": [["Ba", "4c", 0.1663, 0.25, 0.2266], ["Al", "8d", 0.0922, 0.6319, 0.2937], ["Al", "8d", 0.1569, 0.0016, 0.7997], ["O", "4c", 0.3384, 0.25, 0.7082], ["O", "8d", 0.0693, 0.1162, 0.8025], ["O", "8d", 0.1097, 0.6134, 0.6454], ["O", "8d", 0.1899, 0.5312, 0.1453]], "relaxed_in": "r²SCAN", "starting_structure": "a calculated one from the Materials Project"}, "ground_state": {"method": "r²SCAN", "program": "dft", "energy_above_hull_meV_per_atom": 40, "magnetic_order": "none"}, "notes_on_the_results": {"notes": ["The Born charges, as means over directions and each element's atoms, are 2.67 for Ba, 2.53 for Al and −1.83 for O.", "The remaining notes are on the crystal's structure and ground state.", "The crystal's relaxation began in space group Pmc2_1 with 48 atoms in the primitive cell, and ended within 0.03 Å of the higher symmetry of space group Pnma.", "Another structure of this formula, one built by analogy with a form of SrAl₄O₇, in space group C2/c, lies 23 meV per atom below the crystal."]}, "run_times": {"this_property": ["r²SCAN DFPT Γ-point phonons, permittivity and Born charges with their ground state (48 atoms, 16 k-points): 3.7 min on one H100 GPU."]}}